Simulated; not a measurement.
{"formula": "Cu(C2SO4F3)2·4H2O", "space_group": "P-1", "property": "orbital make-up of the electronic states", "method": {"name": "r²SCAN+U+rVV10 (U = 3 eV on Cu), with Löwdin's projections of the states", "program": "our DFT code", "known_error": "In our tests on eleven compounds of Cr to Ni, VASP's U, which acts on other orbitals than our DFT code's, gave the d states 1 to 9 points more of the valence edge, in one made the lowest empty state another band's, and moved the d states' centre up by up to 0.4 eV and the anion's p down by up to 0.6 in the five where those were compared, while another choice of orbitals often changes a share by 10 to 60% of itself."}, "notes": ["Our DFT code projects the states on free atoms' orbitals, made orthogonal by Löwdin's method, and our own script averages over energy, so counts and shares are approximate.", "A shell's centre is the mean energy of the middle 80% of its filled states, over all its element's atoms, and its marks are the means around their 10% and 90% points. Its count includes its share of the bonds, so a formally empty shell has one too.", "Energies are from the valence-band top, and states are counted down to −12 eV. A shell may have gaps between its marks, so its centre is a mean and needn't be a level. Weight in a distant band can pull a mark far out, and the centre too.", "The U lowers the filled states of the shell that it acts on and raises the empty ones, so these figures depend on its size.", "The shares of the highest filled and the lowest empty state are means over any states that are degenerate with them. Those within 0.3 eV can differ, since a flatter band nearby can outweigh that state.", "The rest of the states lies in shells that aren't named, such as most elements' outer s, or in no orbital, as between the atoms. Most metals' empty p shells aren't projected on, so their neighbours' counts and shares take in part of that weight.", "The remaining notes are on the crystal's structure and ground state.", "In our tests on ten oxides and oxychlorides of divalent Cu, the gap in r²SCAN with a U missed measured ones by 0.4 eV on average, and was from 1.0 too narrow to 0.4 too wide.", "r²SCAN+U+rVV10 can choose the wrong magnetic order, or give one to a crystal that really has none."], "caution": "Some of these results are doubtful; see the notes after them.", "values": {"filled_shells": {"Cu 3d": {"electrons_per_atom": 9.2, "centre_eV": -2.76, "lower_mark_eV": -5.1, "upper_mark_eV": -0.8}, "H 1s": {"electrons_per_atom": 0.4, "centre_eV": -6.96, "lower_mark_eV": -7.9, "upper_mark_eV": -3.8}, "C 2p": {"electrons_per_atom": 1.8, "centre_eV": -6.65, "lower_mark_eV": -10.2, "upper_mark_eV": -1.9}, "S 3p": {"electrons_per_atom": 1.5, "centre_eV": -6.9, "lower_mark_eV": -9.8, "upper_mark_eV": -3.5}, "O 2p": {"electrons_per_atom": 4.8, "centre_eV": -3.52, "lower_mark_eV": -7.3, "upper_mark_eV": -0.9}, "F 2p": {"electrons_per_atom": 5.2, "centre_eV": -5.66, "lower_mark_eV": -9.2, "upper_mark_eV": -3.4}}, "shares_within_0.3_eV_of_the_valence_band_top_percent": {"O 2p": 58, "Cu 3d": 29, "C 2p": 4, "F 2p": 3, "the rest": 5}, "shares_within_0.3_eV_of_the_conduction_band_bottom_percent": {"Cu 3d": 70, "O 2p": 22, "C 2p": 2, "the rest": 5}, "shares_of_the_highest_filled_state_percent": {"O 2p": 67, "Cu 3d": 18, "C 2p": 6, "F 2p": 5, "the rest": 5}, "shares_of_the_lowest_empty_state_percent": {"Cu 3d": 70, "O 2p": 21, "C 2p": 3, "F 2p": 1, "the rest": 6}, "other_spins_edge_below_the_valence_band_top_eV": 0.14, "other_spins_edge_above_the_conduction_band_bottom_eV": 1.86, "top_and_bottom_have_opposite_spins": true}, "structure": {"cell": {"a": 5.287, "b": 5.904, "c": 11.087, "alpha": 88.85, "beta": 84.55, "gamma": 88.14}, "sites": [["Cu", "1a", 0, 0, 0], ["H", "2i", 0.2196, 0.2445, 0.1706], ["H", "2i", 0.297, 0.0141, 0.231], ["H", "2i", 0.2776, 0.6708, 1.0036], ["H", "2i", 0.4232, 0.8411, 0.9063], ["C", "2i", 0.0639, 0.3796, 0.8376], ["C", "2i", 0.2101, 0.4528, 0.7161], ["S", "2i", 0.204, 0.2069, 0.6137], ["O", "2i", 0.0548, 0.8506, 0.3895], ["O", "2i", 0.1468, 0.5299, 0.1345], ["O", "2i", 0.1772, 0.2197, 0.8893], ["O", "2i", 0.2565, 0.7767, 0.9355], ["O", "2i", 0.2854, 0.0899, 0.1534], ["O", "2i", 0.3989, 0.0445, 0.6354], ["F", "2i", 0.0971, 0.6302, 0.6641], ["F", "2i", 0.288, 0.3335, 0.4917], ["F", "2i", 0.4536, 0.4961, 0.7256]], "relaxed_in": "r²SCAN+U+rVV10 (U = 3 eV on Cu)", "starting_structure": "a measured one from the Crystallography Open Database"}, "ground_state": {"method": "r²SCAN+U+rVV10", "program": "our DFT code", "energy_above_hull_meV_per_atom": 184, "magnetic_order": "ferromagnetic", "kind_of_order_is_decided_in_this_method": false}, "notes_on_the_results": {"notes": ["What a shell has below the lowest energy that is counted, as in the 2s bands of N, O and F, is left out, so its count can be short. That limit may run through a band here, so the marks and centres of C 2p may depend on it.", "The remaining notes are on the crystal's structure and ground state.", "Its volume ends 10% smaller and its cell's b ends 6% shorter than in the measured structure from which it began. The calculation leaves out thermal and zero-point expansion.", "The magnetic order is undecided, since the lowest states are too close to rank with confidence.", "The gap depends on the order: in r²SCAN+U+rVV10 and on the same k-points, another state, with opposed spins and no net moment, has a gap that is 0.07 eV wider.", "The electrons with a U may settle in several states, and this is the lowest that a search found in this cell."]}, "run_times": {"this_property": ["Our DFT code, r²SCAN+U+rVV10 single point with density of states (33 atoms, 75 k-points, 550-point k-mesh for the density of states, spin-polarised): 5.6 min on 16 vCPUs (Intel Xeon)."]}}